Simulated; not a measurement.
{"formula": "ScTi2Ir2", "space_group": "Cmcm", "property": "magnetic ground state among collinear orders", "method": {"name": "r²SCAN", "program": "dft", "known_error": "On metals with no moment on V to Ni or in an f shell in our tests, it told rightly whether a magnet has a net moment or is an antiferromagnet in 4 of 7, gave moments to 7 of 18 that have no magnetic order, and made weak magnets' moments several times too large. Its competing phases and elements may have used any of our builds. Put on one zero, their energies agreed within 0.13 meV per atom in nine of ten, but about one magnetic run in fifty ended in another state."}, "notes": ["The moments are spins alone, and a site's is that within a sphere whose radius is about 0.4 of its atom's shortest bond.", "A label such as Ti1 counts that element's sites, in the structure's order.", "The values with spin–orbit coupling rest on a further run, with no atom moved and the spins started along c. All the others leave it out.", "The polarisation is averaged over about 0.1 eV.", "r²SCAN can give a metal moments that are too large, or that the real one lacks, and can choose the wrong order."], "caution": "Some of these results are doubtful; see the notes after them.", "structure": {"cell": {"a": 3.223, "b": 22.485, "c": 4.418}, "sites": [["Sc", "4c", 0, 0.1461, 0.25], ["Ti", "4c", 0, 0.7581, 0.25], ["Ti", "4c", 0, 0.9518, 0.25], ["Ir", "4c", 0, 0.3557, 0.25], ["Ir", "4c", 0, 0.5445, 0.25]], "relaxed_in": "r²SCAN", "starting_structure": "a calculated one from the Alexandria database"}, "values": {"magnetic_order": "ferromagnetic", "kind_of_order_is_decided_in_this_method": false, "net_moment_μB_per_formula_unit": 0.43, "magnetisation_T": 0.063, "site_moments_μB": {"Ti1": 0.42, "Ir1": -0.07}, "spin_polarisation_at_fermi_level_percent": 0, "with_spin_orbit": {"sizes_of_spin_moments_μB": {"Ti": {"from": 0.03, "to": 0.43}}, "net_spin_moment_μB_per_formula_unit": 0.4}, "without_it_on_the_same_k_points": {"sizes_of_spin_moments_μB": {"Ti": {"from": 0.04, "to": 0.44}}, "net_spin_moment_μB_per_formula_unit": 0.37}, "list_of_orders": [{"order": "parallel spins", "energy_meV_per_magnetic_atom": 0}, {"order": "spins opposed in none of the Ti1–Ti1 pairs at 2.76 Å and all at 11.10 Å", "energy_meV_per_magnetic_atom": 0.8}, {"order": "spins opposed in 1/4 of the Ti1–Ti1 pairs at 2.76 Å and 3/4 at 11.10 Å", "energy_meV_per_magnetic_atom": 3.7}, {"order": "spins opposed in half of the Ti1–Ti1 pairs at 2.76 Å and all at 11.10 Å", "energy_meV_per_magnetic_atom": 10.1}]}, "ground_state": {"method": "r²SCAN", "program": "dft", "energy_above_hull_meV_per_atom": 95}, "notes_on_the_results": {"notes": ["By their coarse meshes of k-points, the list's energies can be several meV off.", "The magnetic order is undecided, since the lowest states are too close to rank with confidence. One of them has opposed spins and no net moment, and the values are for another.", "This is the lowest state found from ten collinear starts. The list's distances and energies, per magnetic atom, are from rougher runs with fewer k-points, on the structure relaxed from parallel spins. With the full k-points, and relaxed only where that promised a gain, the best other state lies 1.1 meV per magnetic atom higher. The list leaves out further states, from +10.2 up. The atoms that count as magnetic here are half of the Ti."]}}